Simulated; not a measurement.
{"material": "amorphous Al₅₅Hf₄₅ oxynitride with 42% N", "nominal_atomic_percent": {"Al": 22.67, "Hf": 18.55, "N": 24.68, "O": 34.09}, "how_its_cells_were_made": "The learned potential PET-MAD-S 1.6 cooled 6 melts of about 99 atoms (starting temperature 3800 to 4400 K) at 84 to 98 K/ps, with its pressure corrected to DFT's, to 45% of their starting temperature, and then to 300 K in a few ps. VASP, in r²SCAN+rVV10 without spin, then relaxed each glass's atoms and volume at 0 K. Springs kept the hot anions from pairing. So fast a quench leaves more disorder than a real glass has, and the composition may really crystallise or unmix.", "cells": 6, "density": {"method": "The volume that VASP's r²SCAN+rVV10 gave after the learned potential's quench.", "known_error": "It was 4% from the measured density (root mean square) in 45 oxide glasses and dense films.", "g_per_cm3": 6.73}, "thermal_conductivity": {"method": "Calculated by the harmonic theory of Allen and Feldman, in r²SCAN+rVV10 without spin, by our plane-wave PAW DFT code. That relaxed each cell's atoms again at its volume, to 0.003 eV/Å, and found its force constants by perturbation theory, at 500 eV and Γ. They were interpolated to 4×4×4 wavevectors, with the long-ranged forces of the Born charges. A mode's diffusivity sums its couplings to the others by the heat flux, and we gave that sum's delta function a Gaussian's standard deviation of 1.4 meV, which is four spacings of the lower half of the modes. The modes have Bose–Einstein statistics, and the structure is frozen at every temperature. Anharmonicity, the long free paths of sound waves, any electrons' heat and a film's interfaces are left out.", "known_error": "It usually reads low, and it failed its check on films. For about 55 bulk oxide glasses at room temperature, it gave a median 0.8 of the measured value, and 0.65 to 1.1 for eight in ten. About a quarter of those were measured as diffusivities, which we multiplied by our own heat capacities. For 19 oxide and nitride films the median was 0.8 too, but that range was 0.5 to 1.6, and it predicted the changes between one laboratory's films no better than assuming none. In–Zn and In–Ga–Zn oxides read 0.45 to 0.75, and no oxide of Hf or Zr could be checked. Other temperatures are nearly unchecked, and the cold values can be much lower still, as Si₃N₄'s was at 100 K.", "numerical_tests": "In tests on three to fourteen oxide cells each, other k-points, a higher cutoff or HSE06 moved the value at 300 K by under 2%. Twice the atoms moved Al₂O₃'s by 2%, and SiO₂'s by −1 ± 8%. VASP's force constants, with our own sum, agreed within 3% in two cells.", "cautions": ["Some of these results are doubtful; see the notes after them."], "at_300_k_w_per_m_k": 0.83, "its_standard_error_over_the_cells": 0.02, "by_cell_at_300_k_w_per_m_k": {"1": 0.891, "2": 0.776, "3": 0.804, "4": 0.861, "5": 0.796, "6": 0.853}, "thermal_diffusivity_at_300_k_mm2_per_s": 0.343, "by_temperature_w_per_m_k": {"100 K": 0.347, "150 K": 0.512, "200 K": 0.647, "250 K": 0.752, "300 K": 0.83, "400 K": 0.933, "500 K": 0.992, "600 K": 1.03}, "notes_on_the_results": {"cautions": ["In cells 1 and 6, some interpolated modes away from Γ are imaginary, and are left out."]}}, "minimum_thermal_conductivity": {"method": "Cahill and Pohl's formula, for comparison, with the speeds of sound from Voigt's averages of VASP's r²SCAN+rVV10 elastic constants. For those a learned potential proposed how the ions follow a strain.", "known_error": "For about 75 oxides and nitrides, the value at 300 K was a median 1.0 times the measured one, and 0.7 to 1.6 for eight in ten. Such cells' Young's moduli average about a fifth under the measured ones, so the speeds are probably a tenth low.", "longitudinal_and_transverse_speeds_km_per_s": [5.74, 3.09], "at_300_k_w_per_m_k": 1.1, "at_high_temperature_w_per_m_k": 1.3}, "thermodynamics": {"method": "Our harmonic sums over the same r²SCAN+rVV10 modes of our DFT code, at constant volume.", "known_error": "They weren't checked against measurements. They leave out anharmonicity, expansion, the glass transition and the configurational entropy.", "heat_capacity_j_per_g_k": {"100 K": 0.13, "150 K": 0.204, "200 K": 0.268, "250 K": 0.32, "300 K": 0.359, "400 K": 0.413, "500 K": 0.444, "600 K": 0.464}, "vibrational_entropy_at_300_k_j_per_k_and_mole_of_atoms": 16.7, "zero_point_energy_mev_per_atom": 80.2}, "vibrations": {"method": "Our sums over the same harmonic r²SCAN+rVV10 modes and Allen–Feldman diffusivities of our DFT code, with the cells pooled. A participation ratio is 1 where all atoms share a mode's energy equally.", "known_error": "They weren't checked against measurements. In four cells of various glasses, VASP's wavenumbers agreed within about 5 cm⁻¹ (root mean square). So small a cell describes the lowest band poorly, and overstates a localised mode's participation ratio.", "columns": ["per cent of the modes", "their mean diffusivity in mm²/s", "per cent of the conductivity at 300 K", "their mean participation ratio at Γ", "per cent of the infrared intensity at Γ, by the Born charges of every cell"], "by_wavenumber_per_cm": {"0 to 100": [6.9, 0.577, 16.6, 0.15, 0.8], "100 to 200": [14.9, 0.329, 19.7, 0.24, 3.9], "200 to 300": [13.1, 0.331, 16.2, 0.39, 8.2], "300 to 400": [13.2, 0.349, 15.4, 0.38, 11.9], "400 to 500": [12.8, 0.34, 12.6, 0.36, 18.9], "500 to 600": [12.0, 0.297, 8.7, 0.34, 20.1], "600 to 700": [10.1, 0.269, 5.4, 0.29, 18.0], "700 to 800": [8.8, 0.253, 3.5, 0.24, 10.3], "800 to 900": [6.3, 0.215, 1.7, 0.16, 5.5], "900 to 1000": [1.6, 0.14, 0.2, 0.06, 2.1], "1000 to 1100": [0.2, 0.012, 0.0, 0.02, 0.3]}}, "dielectric_response": {"method": "Perturbation theory in r²SCAN+rVV10 by our DFT code, on a shifted 2×2×2 mesh, with the ions' part from the harmonic modes at Γ. One soft mode can dominate that part in a cell, so these are medians over every cell.", "known_error": "These weren't themselves checked against measurements. In 356 oxide cells both constants were a median 2% above those of a method in VASP, whose static constant erred by about 25% against measured oxides. That one was 1.6 to 1.8 times too high for five of nine films with much La or Zr, and only 0.4 to 0.6 of the four highest measured constants, those of Nb₂O₅, SrTa₂O₆, LaLuO₃ and a bismuth borate.", "electronic_dielectric_constant": 4.63, "static_dielectric_constant": 17.5, "mean_born_charges_e": {"Al": 2.84, "Hf": 4.61, "N": -2.85, "O": -2.35}}, "run_times": ["r²SCAN+rVV10 relaxation, perturbation theory with a field and Allen–Feldman sums in our DFT code, 6 runs (97 to 102 atoms): 371 to 620 s each on 16 vCPUs (AMD EPYC)."]}